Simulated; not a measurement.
{"formula": "ZnRuO4", "space_group": "P2/c", "property": "barrier to an ion's migration", "of": {"ion": "O", "charge": -2, "mechanism": "vacancy", "path": "the easiest"}, "method": {"name": "r²SCAN in a supercell, on paths from nudged elastic bands in the learned potential PET-OMat", "program": "The DFT code, with UPET 0.3.1 and ASE 3.30 for the paths", "known_error": "For doubly charged ions in magnets we have compared only two barriers with measurements, and r²SCAN+U was within the measured range for Co in CoO, and 0.4 eV above it for Ni in NiO, where half of that came from a saddle that ended in a higher electronic state."}, "notes": ["The barrier is the least energy, above the lowest form of one isolated vacancy, at which the hops that were found join into an endless path. The energy to make the vacancy, its binding to other defects, and zero-point motion are left out.", "The potential's own figures come from structures that the learned potential PET-OMat relaxed and DFT didn't. The potential was trained on PBE, and has no notion of charge.", "An element's sites are numbered in the order in which the structure lists them.", "The search follows a limited number of forms and hops, and can miss a lower path.", "Fixed settings of the search for hops, unless a run says otherwise: BFGS relaxes the defect's forms to 0.015 eV/Å or for 150 steps, whichever comes first. Each hop is first relaxed halfway along, in up to 5 of the roomiest ways past the atoms in between. Only hops that may bear on a barrier, and a few more, get a band, by one of those ways. Another way gets one only if its middle lies below that band's top, so a lower way can be missed. A band starts with 5 to 9 images between its ends, and has springs of 1 eV/Å² and the improved tangent. FIRE moves it to 0.3 eV/Å or for 25 steps, and then, with its top image climbing and looser limits for the others, to 0.04 eV/Å or for 80 steps. A band that passes a resting place is split there. A top image that hasn't settled is then moved on its own, by BFGS. A hop is given up if its ends relax to other places, if over 0.12 eV/Å is left on its top image, or if an atom jumps over 2.2 Å between images. In a larger cell BFGS relaxes each form and saddle to 0.01 eV/Å or for 110 steps, with a saddle kept from moving along its unstable mode, or along its band if none is found. It counts as lost there if its fastest atom's distance to one of its 4 nearest neighbours changes by over 0.3 Å. Any band still running 120 minutes into the search is stopped, and so is any relaxation at 180 minutes.", "Fixed settings of the denser bands in PET-OMat: up to 12 hops that still have no saddle, and may decide the easiest path or the barrier that was asked for, get such bands from two starts, and keep the lower. Those have 7 to 35 images between their ends, whatever number the run has set, and springs of 5 eV/Å². FIRE moves them whole for up to 250 steps, and only then do their top images climb, by BFGS. They are given up 220 minutes into the search, and in this potential the search's other two limits on time are 180 minutes longer than usual.", "Fixed settings of DFT's correction of a hop: it takes up to 10 quasi-Newton steps, which start from the potential's force constants and move no atom over 0.2 Å. They end once the next is predicted to change the energy by under 0.02 eV, or 0.06 after the last that is allowed, and that change is added. A saddle whose first forces reach 0.15 eV/Å (rms) is also tested by a step off it, if any step is left.", "The remaining notes are on the crystal's structure and ground state.", "r²SCAN can choose the wrong magnetic order, or give one to a crystal that really has none."], "caution": "Some of these results are doubtful; see the notes after them.", "structure": {"cell": {"a": 4.575, "b": 5.546, "c": 5.027, "beta": 92.31}, "sites": [["Zn", "2e", 0, 0.1709, 0.25], ["Ru", "2f", 0.5, 0.6625, 0.25], ["O", "4g", 0.2374, 0.1314, 0.6033], ["O", "4g", 0.2838, 0.3869, 0.0706]], "relaxed_in": "r²SCAN", "starting_structure": "a calculated one from the Open Quantum Materials Database"}, "values": {"barrier_eV": 0.6, "path_crosses_the_crystal": "along c", "hops_calculated_in_DFT": [{"between": "O1 and O2", "length_Å": 2.69, "saddle_above_the_lowest_form_eV": 0.53}, {"between": "O2 and O2", "length_Å": 2.47, "saddle_above_the_lowest_form_eV": 0.6}, {"between": "O1 and O2", "length_Å": 2.74, "saddle_above_the_lowest_form_eV": 0.62}], "energy_above_the_lowest_form_eV": {"O1": 0.0, "O2": 0.23}, "neighbours_of_the_moving_ion": {"at_the_limiting_saddle": "2 Ru at 1.82 Å and 4 O at 2.50 to 2.59 Å", "nearest_other_atom_there": "Zn at 3.09 Å", "nearest_Ru_there_had_they_not_moved": "1.55 Å", "nearest_Ru_when_it_is_on_its_lattice_site": "2 at 1.94 to 2.01 Å"}, "by_the_learned_potential_alone": {"barrier_without_size_correction_eV": 0.97, "energies_along_the_limiting_hop_without_size_correction_eV": [0.49, 0.57, 0.83, 0.97, 0.86, 0.59, 0.49], "limiting_hop_bows_by_Å": 0.0}}, "ground_state": {"method": "r²SCAN", "program": "dft", "energy_above_hull_meV_per_atom": 45, "magnetic_order": "antiferromagnetic"}, "notes_on_the_results": {"notes": ["The supercell has 96 atoms and repeats every 10.7 Å, with the crystal's lattice held. The vacancy is made by removing O²⁻, against a uniform background charge, so no polaron goes with it. The crystal's gap is too narrow to tell whether the vacancy keeps that charge, or passes some of it to the bands.", "As the potential relaxes it in this supercell, without DFT, the vacancy is lowest at O1. It is 0.49 eV higher at O2.", "The path also needs 1 other kind of hop, with a lower saddle, which this calculation left to the potential.", "The barrier isn't corrected for the strain between the defect and its periodic copies, which is often worth 0.1 eV. The potential's correction, from a cell of 288 atoms (13.3 Å), wasn't applied, since the potential misses r²SCAN's energy for a form or saddle here by over 0.2 eV. The potential's own barrier is about the same in both cells, at 0.97 and 0.95 eV.", "The supercell's net moment is 0.0 μB with the vacancy at rest, and 0.0 at the saddle. Each was started from one pattern of spins, and other states of the spins or orbitals, which weren't searched, could shift the barrier.", "On the potential's vacancy and saddle, r²SCAN found forces of 0.30 eV/Å (rms). Relaxing them in r²SCAN moved atoms by up to 0.08 Å. That took 2 steps for the vacancy and 2 steps for the saddle.", "Of 20 candidate hops, the potential has a finished band for 9. With no correction for the cell's size, it has the limiting hop's top at 0.97 eV. The lowest hops that this calculation left to the potential are one from O1 to O1, of 2.77 Å along [201], with its top at 0.22 eV; one from O2 to O2, of 2.62 Å in the ac plane, at 1.22 eV; one from O1 to O1, of 2.67 Å in the ac plane, at 1.25 eV. Those with no finished band include one from O2 to O2, of 2.81 Å along ⟨012⟩, whose roughly relaxed middle lies at 1.57 eV.", "By the potential alone, on structures that it relaxed and with its size corrections, joining hops into one network in the ac plane takes 0.27 eV more than its own easiest path.", "Joining hops into one network in all three directions takes 1.54 eV, by a calculation that rests partly on structures which only the potential relaxed.", "To the potential this lattice is squeezed, with a mean pressure of 4.8 GPa, which can shift its own values. PET-OMat takes no spins as input, and learned mostly from parallel ones.", "In the supercell the potential has 0.97 eV for the saddle that limits its own easiest path, and on the same structures, with no atom moved, a second potential, MACE-MPA-0, has 0.41 eV.", "The remaining notes are on the crystal's structure and ground state.", "In its magnetic order, a distortion strains the crystal by up to 0.2% and shifts atoms by up to 0.01 Å, which is averaged out in the structure that is given.", "Without a U, the gap in r²SCAN of a compound with moments on an open d shell can be several times too narrow.", "The ground state leaves out spin–orbit coupling, which is strong on Ru, and can change or remove the moments, and with them the order and any gap."]}, "run_times": {"this_property": ["The learned potential PET-OMat, relaxations and nudged elastic bands for a vacancy's hops, then single points of the smaller cell in MACE-MPA-0 (95 atoms, at least 9 paths, minima and saddles relaxed again with 287 atoms): 7.0 min on 16 vCPUs (AMD EPYC).", "The learned potential PET-OMat, finite-difference Hessian to precondition DFT's steps, 5 runs (95 atoms): 53 to 91 s each on 4 vCPUs, summing to 5.7 min.", "r²SCAN single point, 20 runs (95 atoms, 4 k-points, spin-polarised, charged cell): 25 to 42 s each on 16 vCPUs (AMD EPYC), summing to 11 min.", "Together these used 5.1 vCPU-hours."]}}